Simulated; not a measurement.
{"film": "amorphous ZrO₂", "guest": "Mo", "method": "Plane-wave PAW DFT in our DFT code, at Γ, in fixed periodic cells with one added atom of the guest. Many starts were proposed by a learned potential, and r²SCAN found every structure here, with a cutoff of 330 eV, coarse grids and a held total spin. Energies are single points at those structures, with a free spin and the program's search for lower electronic states, in r²SCAN, r²SCAN+rVV10 and PBEsol at 570 eV, and in HSE06 and DD-PBE0 at 510 eV. (The cutoffs are smooth, and the program's warnings quote their upper ends, 10% higher.) Another method may prefer another site, spin or path than r²SCAN's. DD-PBE0 is PBE0 with 1/ε∞ of exact exchange, here 0.22. A full shell with a wide gap was tested for a magnetic state only in r²SCAN. There is no spin–orbit coupling, and no thermal or zero-point term. A cell's highest filled and lowest empty Kohn–Sham levels are given where they lie at the guest, shifted for its images, which can put them outside the gap.", "cells": "The film is modelled by 6 periodic cells, with no surface, which were chosen from 12 for a low energy and a wide gap. First the learned potential PET-MAD-S 1.6 quenched them from the melt at a median rate of about 70 K/ps, with springs to keep hot anions from pairing. r²SCAN, in an earlier build of our DFT code, then aged each by keeping whichever of over 100 local disturbances lowered it, and r²SCAN+rVV10 relaxed it to zero stress. This record uses 3 of them.", "check_against_measurements": "We found no measured energy of solution or charge level to check these against. Ten ions' bonds in silica, two silicate glasses and As₂Se₃ were a mean of 3.7% from those in X-ray absorption, and mostly too long, which missed our mark of 3%. The measured ions have compensating charges nearby, which these lack, and six are in a glass of another composition.", "known_errors": "Cells scatter by a median 0.14 eV, and in 10 trials another seed's first search moved the stablest energy by a mean of 0.15 eV (each about 6% of a typical one), and at worst by 0.65 eV. In cells four times as large, 9 energies at charge +1 moved by a mean of 0.02 eV (about 1%), 16 at +2 by 0.10 eV (2%), and 10 at higher charges by 0.25 eV (5%), and at worst by 0.53 eV. About a tenth of charged sites have a potential that is centred away from the guest, and can be further off. VASP's r²SCAN, at the same structures, differed from 21 energies of solution by a mean of 0.04 eV (1.5%). A search twice as hard found a site over 0.1 eV lower for 16 of 81 charges, and ended that much higher for 3. Real films have rarer and deeper sites, and other defects, than a few small cells do, and their density may differ.", "film_alone": {"atoms_in_a_cell": {"O": 72, "Zr": 36}, "density_g_per_cm3": 5.51, "r²SCAN_permittivity_at_Γ_as_a_median_of_three_cells": {"static": 21.48, "optical": 4.61}, "gap_at_Γ_eV": {"r²SCAN": 4.1, "r²SCAN+rVV10": 4.09, "PBEsol": 3.59, "HSE06": 5.17, "DD-PBE0": 5.66}}, "definitions": "An energy of solution is that of moving one atom from its own crystal (bcc Mo, relaxed in each semilocal method on a dense mesh), or from the vacuum, to the lowest site found in a cell. Any electrons go to or from the middle of that method's gap. A real contact sets another Fermi level, and each eV higher adds the charge × 1 eV, so a negative energy needn't mean that the metal dissolves. A charge is the whole cell's, and needn't be the guest's oxidation state. Its images are corrected by Kumagai and Oba's scheme. Charges from 0 to +6 were tried. A learned potential relaxed over 100 starts in a cell, in its voids and its bonds, and at each charge r²SCAN relaxed the lowest few and some others. In cell 1 r²SCAN also started from low sites found there for Au, Ru and Sc. In cell 2 r²SCAN also started from low sites found there for W, Y and Pd. In cell 3 r²SCAN also started from low sites found there for Sn, Ge and Ru. The guest replaces no atom, so a slow reaction with the film could end lower. A charge has values only if r²SCAN leaves no loose electron, hole or spin in the film in at least half of the cells, though the film's own bonds may take up or give a pair of electrons. A level under 0 or over the gap lies in a band. Two of the film's atoms count as bonded up to 0.33 Å over their covalent radii's sum, unless both are Si, Ge, B or P and they share two or more N, O or C neighbours. A bond is listed as broken or made only if their distance also changes by over 0.5 Å, and a metal's contacts with metals, Si or Ge aren't listed.", "stablest_charge_at_mid-gap": {"r²SCAN": "+4", "r²SCAN+rVV10": "+4", "PBEsol": "+4", "HSE06": "+4", "DD-PBE0": "+4"}, "its_mean_energy_of_solution_eV": {"from_its_crystal": {"r²SCAN": -0.77, "r²SCAN+rVV10": -0.93, "PBEsol": -0.34}, "from_the_free_atom": {"r²SCAN": -6.38, "r²SCAN+rVV10": -6.91, "PBEsol": -7.46, "HSE06": -6.71, "DD-PBE0": -6.68}}, "references'_moments_μB": {"the_free_atom": 6.0}, "mean_charge_levels_over_the_valence_edge_eV": {"r²SCAN": {"+6/+5": 1.15, "+5/+4": 1.72, "+4/+3": 2.08, "+3/+2": 3.12, "+2/+1": 3.37, "+1/0": 3.39}, "r²SCAN+rVV10": {"+6/+5": 1.14, "+5/+4": 1.68, "+4/+3": 2.07, "+3/+2": 3.11, "+2/+1": 3.34, "+1/0": 3.4}, "PBEsol": {"+6/+5": 1.16, "+5/+4": 1.79, "+4/+3": 2.12, "+3/+2": 2.63, "+2/0": 2.73}, "HSE06": {"+6/+5": 1.68, "+5/+4": 2.51, "+4/+3": 2.72, "+3/+2": 3.92, "+2/0": 4.11}, "DD-PBE0": {"+6/+5": 1.93, "+5/+4": 2.72, "+4/+3": 2.96, "+3/+2": 4.12, "+2/0": 4.31}}, "methods_agree_on": {"the_stablest_charge": true, "the_sign_from_its_crystal": true, "the_sign_from_the_free_atom": true}, "by_charge": {"0": {"mean_from_its_crystal_eV": {"r²SCAN": 2.99, "r²SCAN+rVV10": 2.82, "PBEsol": 2.7}, "mean_from_the_free_atom_eV": {"r²SCAN": -2.63, "r²SCAN+rVV10": -3.17, "PBEsol": -4.42, "HSE06": -2.19, "DD-PBE0": -2.28}, "r²SCAN_lowest_sites": {"cell 1": {"from_its_crystal_eV": 3.27, "film's_bonds_changed": {"broken": {"Zr–O": 4}, "made": {"Zr–O": 2}}, "neighbours_Å": "O 2.12, O 2.15, O 2.17, O 2.21, O 2.26, O 2.30, Zr 2.63", "guest's_Bader_charge_e": 0.96, "cell's_moment_μB": 0, "highest_filled_level": {"over_the_film's_valence_edge_eV": 2.72, "share_on_the_guest": 0.43}, "atoms_within_3.6_Å_of_the_guest_xyz": "O -1.51 -1.48 -0.06; O 1.88 -0.97 0.38; O -1.56 1.00 -1.14; O 1.03 -0.05 -1.95; O 1.30 1.85 -0.02; O -1.51 0.41 1.68; Zr -0.60 2.29 1.15; Zr 0.09 2.08 -1.81; Zr 2.38 0.80 1.47; Zr 1.08 -2.40 1.69; Zr 1.88 -2.01 -1.55; O 0.63 -3.16 -0.17; O 0.61 1.65 2.71; Zr -2.77 -0.63 -1.60; O -0.79 -2.05 2.52; Zr -0.38 -0.17 3.35; O 1.60 -0.72 3.07; Zr -2.73 -1.39 1.77"}, "cell 2": {"from_its_crystal_eV": 2.78, "film's_bonds_changed": {"broken": {"Zr–O": 12}, "made": {"Zr–O": 12}}, "neighbours_Å": "O 2.08, O 2.11, O 2.15, O 2.15, O 2.22, Zr 2.84", "guest's_Bader_charge_e": 1.08, "cell's_moment_μB": 2.0, "guest's_Hirshfeld_moment_μB": 1.53, "highest_filled_level": {"over_the_film's_valence_edge_eV": 2.81, "share_on_the_guest": 0.57}, "atoms_within_3.6_Å_of_the_guest_xyz": "O 1.32 -1.48 -0.62; O -0.96 1.71 -0.79; O 1.74 1.26 -0.14; O -1.69 -0.75 1.09; O -1.12 -1.08 -1.59; Zr 0.02 -0.68 2.76; Zr 0.55 -0.95 -2.73; Zr 1.08 2.03 -1.98; Zr -2.95 -0.54 -0.96; Zr 1.97 1.68 1.91; O 0.18 2.90 1.38; Zr 3.19 -0.28 -0.67; O 2.20 0.24 -2.46; Zr -1.93 2.71 0.73; O 0.27 -2.60 2.20; O -0.24 1.10 -3.33"}, "cell 3": {"from_its_crystal_eV": 2.91, "film's_bonds_changed": {"broken": {"Zr–O": 9}, "made": {"Zr–O": 7}}, "neighbours_Å": "O 2.10, O 2.13, O 2.19, O 2.21, O 2.27, O 2.27", "guest's_Bader_charge_e": 1.04, "cell's_moment_μB": 0, "highest_filled_level": {"over_the_film's_valence_edge_eV": 2.6, "share_on_the_guest": 0.49}, "atoms_within_3.6_Å_of_the_guest_xyz": "O -0.89 -1.36 1.32; O 1.90 0.95 0.23; O -0.40 0.99 -1.91; O 0.87 -1.86 -0.79; O -2.08 -0.65 -0.63; O -1.12 1.53 1.26; Zr 2.54 -1.15 0.18; Zr 0.84 -0.61 -2.59; Zr -2.54 -0.02 1.34; Zr -1.15 -2.58 -0.59; Zr 1.81 1.02 2.35; O -0.84 -1.70 -2.65; O 2.98 -0.38 -1.72; Zr 0.41 -2.44 2.42"}}}, "+1": {"mean_from_its_crystal_eV": {"r²SCAN": 1.65, "r²SCAN+rVV10": 1.46, "PBEsol": 1.83}, "mean_from_the_free_atom_eV": {"r²SCAN": -3.97, "r²SCAN+rVV10": -4.53, "PBEsol": -5.29, "HSE06": -3.63, "DD-PBE0": -3.69}, "r²SCAN_lowest_sites": {"cell 1": {"from_its_crystal_eV": 2.14, "charge_correction_in_that_eV": 0.09, "film's_bonds_changed": {"broken": {"Zr–O": 5}, "made": {"Zr–O": 4}}, "neighbours_Å": "O 2.10, O 2.14, O 2.24, O 2.27, O 2.27, O 2.27, O 2.74, Zr 2.79", "guest's_Bader_charge_e": 1.33, "cell's_moment_μB": 1.0, "guest's_Hirshfeld_moment_μB": 0.92, "highest_filled_level": {"over_the_film's_valence_edge_eV": 2.93, "share_on_the_guest": 0.5}, "atoms_within_3.6_Å_of_the_guest_xyz": "O -0.33 -0.42 -2.03; O 1.08 0.20 1.84; O 1.39 -1.62 -0.69; O 1.67 1.15 -1.00; O -1.30 1.54 1.04; O -1.87 -0.95 0.87; O -0.83 2.11 -1.53; Zr -1.00 0.05 2.61; Zr -2.82 0.53 -0.23; Zr 2.04 -0.33 -2.41; Zr 2.81 1.30 0.77; Zr -0.29 -2.47 -2.24; O 1.58 3.05 0.61; Zr -0.15 3.12 1.66"}, "cell 2": {"from_its_crystal_eV": 1.56, "charge_correction_in_that_eV": 0.09, "film's_bonds_changed": {"broken": {"Zr–O": 3}, "made": {"Zr–O": 3}}, "neighbours_Å": "O 2.08, O 2.09, O 2.15, O 2.18, O 2.18, O 2.18", "guest's_Bader_charge_e": 1.58, "cell's_moment_μB": 1.0, "guest's_Hirshfeld_moment_μB": 1.6, "highest_filled_level": {"over_the_film's_valence_edge_eV": 2.95, "share_on_the_guest": 0.42}, "atoms_within_3.6_Å_of_the_guest_xyz": "O -1.35 1.57 0.21; O -1.45 -0.88 1.22; O 0.83 -0.16 1.97; O 1.97 0.91 -0.12; O -0.03 0.56 -2.10; O 1.12 -1.73 -0.72; Zr -0.30 -1.55 -2.49; O 0.22 2.92 -1.15; Zr 1.84 1.73 -2.03; Zr 3.07 -0.96 -0.51; Zr -2.51 0.98 1.85; Zr 2.33 1.30 2.06; Zr -1.54 2.19 -2.13; Zr -0.24 -1.34 3.19; O 0.27 -2.94 1.88; O 2.64 -0.06 -2.42"}, "cell 3": {"from_its_crystal_eV": 1.24, "charge_correction_in_that_eV": -0.01, "film's_bonds_changed": {"broken": {"Zr–O": 11}, "made": {"Zr–O": 11}}, "neighbours_Å": "O 2.08, O 2.10, O 2.19, O 2.20, O 2.33, O 2.43, Zr 2.79", "guest's_Bader_charge_e": 1.35, "cell's_moment_μB": 1.0, "guest's_Hirshfeld_moment_μB": 1.0, "highest_filled_level": {"over_the_film's_valence_edge_eV": 3.09, "share_on_the_guest": 0.44}, "atoms_within_3.6_Å_of_the_guest_xyz": "O 1.74 -0.91 -0.67; O 1.01 0.12 1.84; O -0.10 0.18 -2.18; O -0.83 -1.64 1.20; O -1.53 0.98 1.46; O 0.52 2.32 -0.50; Zr -1.28 1.92 -1.57; Zr 0.64 -1.86 -2.16; O -3.04 0.72 -1.21; Zr 0.72 -1.82 2.75; Zr -2.54 -0.67 2.20; Zr -0.12 1.40 3.14; Zr -1.41 -3.29 0.05"}}}, "+2": {"mean_from_its_crystal_eV": {"r²SCAN": 0.33, "r²SCAN+rVV10": 0.16, "PBEsol": 0.82}, "mean_from_the_free_atom_eV": {"r²SCAN": -5.28, "r²SCAN+rVV10": -5.82, "PBEsol": -6.3, "HSE06": -5.24, "DD-PBE0": -5.25}, "r²SCAN_lowest_sites": {"cell 1": {"from_its_crystal_eV": 0.9, "charge_correction_in_that_eV": 0.31, "film's_bonds_changed": {"broken": {"Zr–O": 5}, "made": {"Zr–O": 4}}, "neighbours_Å": "O 2.06, O 2.13, O 2.18, O 2.19, O 2.23, O 2.26, O 2.75", "guest's_Bader_charge_e": 1.62, "cell's_moment_μB": 2.0, "guest's_Hirshfeld_moment_μB": 1.67, "highest_filled_level": {"over_the_film's_valence_edge_eV": 2.37, "share_on_the_guest": 0.41}, "lowest_empty_level": {"over_the_film's_valence_edge_eV": 3.56, "share_on_the_guest": 0.33}, "atoms_within_3.6_Å_of_the_guest_xyz": "O -0.29 -0.38 -2.00; O 1.02 0.20 1.85; O 1.30 -1.62 -0.64; O 1.64 1.13 -0.92; O -1.80 -0.88 0.98; O -1.19 1.58 1.09; O -0.82 2.16 -1.48; Zr -2.80 0.57 -0.17; Zr -1.05 0.16 2.75; Zr 2.03 -0.30 -2.39; Zr 2.86 1.33 0.80; Zr -0.28 -2.47 -2.19; O 1.59 3.05 0.63; O -2.30 -2.17 -1.69"}, "cell 2": {"from_its_crystal_eV": 0.25, "charge_correction_in_that_eV": 0.29, "film's_bonds_changed": {"broken": {"Zr–O": 5}, "made": {"Zr–O": 5}}, "neighbours_Å": "O 1.99, O 2.08, O 2.14, O 2.17, O 2.18, O 2.22", "guest's_Bader_charge_e": 1.94, "cell's_moment_μB": 2.0, "guest's_Hirshfeld_moment_μB": 2.33, "atoms_within_3.6_Å_of_the_guest_xyz": "O -1.37 -0.18 -1.43; O 0.61 1.70 -1.03; O -1.56 1.30 0.69; O -0.68 -1.80 1.00; O 1.00 1.04 1.63; O 1.37 -1.59 -0.72; Zr 1.30 2.88 0.39; Zr -2.21 1.86 -1.36; Zr -0.84 1.51 2.73; Zr 0.47 -3.31 0.25"}, "cell 3": {"from_its_crystal_eV": -0.16, "charge_correction_in_that_eV": 0.11, "film's_bonds_changed": {"broken": {"Zr–O": 11}, "made": {"Zr–O": 11}}, "neighbours_Å": "O 2.05, O 2.08, O 2.21, O 2.22, O 2.26, O 2.26, Zr 2.81", "guest's_Bader_charge_e": 1.61, "cell's_moment_μB": 2.0, "guest's_Hirshfeld_moment_μB": 1.61, "highest_filled_level": {"over_the_film's_valence_edge_eV": 2.55, "share_on_the_guest": 0.48}, "lowest_empty_level": {"over_the_film's_valence_edge_eV": 3.65, "share_on_the_guest": 0.3}, "atoms_within_3.6_Å_of_the_guest_xyz": "O 1.61 -1.08 -0.67; O 0.99 0.01 1.83; O -0.23 0.02 -2.20; O -0.84 -1.76 1.05; O 0.45 2.14 -0.55; O -1.54 0.88 1.40; Zr -1.36 1.80 -1.67; Zr 0.58 -1.98 -2.24; Zr -0.15 1.29 3.10; Zr 0.68 -1.95 2.69; O -3.09 0.59 -1.25; Zr -2.58 -0.78 2.13"}}}, "+3": {"mean_from_its_crystal_eV": {"r²SCAN+rVV10": -0.9, "PBEsol": -0.01}, "mean_from_the_free_atom_eV": {"r²SCAN": -6.35, "r²SCAN+rVV10": -6.89, "PBEsol": -7.13, "HSE06": -6.58, "DD-PBE0": -6.54}, "r²SCAN_lowest_sites": {"cell 1": {"from_its_crystal_eV": -0.02, "charge_correction_in_that_eV": 0.62, "film's_bonds_changed": {"broken": {"Zr–O": 7}, "made": {"Zr–O": 7}}, "neighbours_Å": "O 2.03, O 2.08, O 2.11, O 2.12, O 2.21, O 2.32", "guest's_Bader_charge_e": 1.89, "cell's_moment_μB": 3.0, "guest's_Hirshfeld_moment_μB": 2.26, "highest_filled_level": {"over_the_film's_valence_edge_eV": 1.75, "share_on_the_guest": 0.63}, "atoms_within_3.6_Å_of_the_guest_xyz": "O 1.87 0.36 -0.68; O 0.50 1.44 1.42; O -0.26 -1.83 -1.02; O -0.49 0.73 -1.94; O -2.13 0.31 0.51; O 0.87 -1.42 1.61; Zr -0.84 -1.13 -2.79; Zr 1.22 -2.92 -0.12; Zr -1.52 1.42 2.41; Zr 1.70 0.13 2.81; Zr 1.71 1.01 -2.66; Zr 2.34 2.43 0.24; O -2.33 -2.26 1.38"}, "cell 2": {"from_its_crystal_eV": -1.14, "charge_correction_in_that_eV": 0.59, "film's_bonds_changed": {"broken": {"Zr–O": 4}, "made": {"Zr–O": 5}}, "neighbours_Å": "O 1.98, O 2.14, O 2.16, O 2.17, O 2.17, O 2.21", "guest's_Bader_charge_e": 1.96, "cell's_moment_μB": 3.0, "guest's_Hirshfeld_moment_μB": 2.34, "highest_filled_level": {"over_the_film's_valence_edge_eV": 1.92, "share_on_the_guest": 0.64}, "atoms_within_3.6_Å_of_the_guest_xyz": "O -1.37 -0.19 -1.42; O -1.58 1.26 0.72; O -0.69 -1.78 1.03; O 0.69 1.77 -1.05; O 0.98 1.01 1.66; O 1.36 -1.60 -0.69; Zr 1.31 2.86 0.53; Zr -2.33 1.78 -1.31; Zr -0.86 1.47 2.76; Zr 0.45 -3.33 0.30"}, "cell 3": {"charge_correction_in_that_eV": 0.33, "film's_bonds_changed": {"broken": {"Zr–O": 11}, "made": {"Zr–O": 11}}, "neighbours_Å": "O 2.01, O 2.03, O 2.17, O 2.19, O 2.20, O 2.20", "guest's_Bader_charge_e": 1.92, "cell's_moment_μB": 3.0, "guest's_Hirshfeld_moment_μB": 2.25, "highest_filled_level": {"over_the_film's_valence_edge_eV": 1.58, "share_on_the_guest": 0.62}, "lowest_empty_level": {"over_the_film's_valence_edge_eV": 3.1, "share_on_the_guest": 0.39}, "atoms_within_3.6_Å_of_the_guest_xyz": "O 0.96 -0.04 1.77; O 1.51 -1.14 -0.73; O -0.37 -0.08 -2.14; O -0.85 -1.78 0.94; O -1.55 0.83 1.32; O 0.38 2.08 -0.62; Zr -1.47 1.78 -1.76; Zr 0.54 -2.07 -2.34; Zr -0.19 1.25 3.06; Zr 0.65 -2.02 2.64; Zr -2.63 -0.82 2.07; O -3.14 0.57 -1.30"}}}, "+4": {"mean_from_its_crystal_eV": {"r²SCAN": -0.77, "r²SCAN+rVV10": -0.93, "PBEsol": -0.34}, "mean_from_the_free_atom_eV": {"r²SCAN": -6.38, "r²SCAN+rVV10": -6.91, "PBEsol": -7.46, "HSE06": -6.71, "DD-PBE0": -6.68}, "r²SCAN_lowest_sites": {"cell 1": {"from_its_crystal_eV": 0.09, "charge_correction_in_that_eV": 1.17, "film's_bonds_changed": {"broken": {"Zr–O": 6}, "made": {"Zr–O": 4}}, "neighbours_Å": "O 1.97, O 2.04, O 2.10, O 2.11, O 2.19, O 2.23, O 2.23", "guest's_Bader_charge_e": 2.23, "cell's_moment_μB": 2.0, "guest's_Hirshfeld_moment_μB": 1.49, "highest_filled_level": {"over_the_film's_valence_edge_eV": 0.97, "share_on_the_guest": 0.57}, "lowest_empty_level": {"over_the_film's_valence_edge_eV": 2.59, "share_on_the_guest": 0.51}, "atoms_within_3.6_Å_of_the_guest_xyz": "O -0.38 -0.68 -1.81; O 0.98 -0.16 1.78; O -1.10 1.31 1.22; O 1.70 0.90 -0.87; O -1.71 -1.05 0.87; O 1.25 -1.79 -0.47; O -0.77 1.69 -1.23; Zr -1.07 -0.08 2.86; Zr -3.09 0.27 0.01; Zr 2.01 -0.63 -2.30; Zr 2.95 1.05 0.87; O 1.64 2.74 0.75; Zr -1.34 0.79 -3.08; Zr 1.02 3.08 -1.29; Zr -0.36 -2.79 -2.08"}, "cell 2": {"from_its_crystal_eV": -1.52, "charge_correction_in_that_eV": 1.05, "film's_bonds_changed": {"broken": {"Zr–O": 9}, "made": {"Zr–O": 9}}, "neighbours_Å": "O 1.89, O 1.97, O 2.00, O 2.08, O 2.15, O 2.38", "guest's_Bader_charge_e": 2.29, "cell's_moment_μB": 2.0, "guest's_Hirshfeld_moment_μB": 1.47, "highest_filled_level": {"over_the_film's_valence_edge_eV": 1.39, "share_on_the_guest": 0.58}, "lowest_empty_level": {"over_the_film's_valence_edge_eV": 2.99, "share_on_the_guest": 0.41}, "atoms_within_3.6_Å_of_the_guest_xyz": "O -1.69 -0.47 0.70; O -0.74 1.66 -0.77; O 1.41 -1.20 -0.74; O 0.66 0.66 1.85; O -0.93 -0.86 -1.74; O 1.85 1.43 -0.40; O 0.21 -2.10 1.96; Zr -2.84 -0.29 -1.19; Zr 0.66 -0.84 -2.96; Zr 2.22 2.01 1.55; O 0.33 3.18 1.21; Zr -1.75 2.94 0.58; Zr 0.58 -0.71 3.35; Zr 3.36 -0.03 -0.87; O 2.20 0.43 -2.66; Zr 1.30 2.33 -2.28"}, "cell 3": {"from_its_crystal_eV": -0.87, "charge_correction_in_that_eV": 0.77, "film's_bonds_changed": {"broken": {"Zr–O": 12}, "made": {"Zr–O": 11}}, "neighbours_Å": "O 1.94, O 1.98, O 2.04, O 2.04, O 2.09, O 2.23", "guest's_Bader_charge_e": 2.28, "cell's_moment_μB": 2.0, "guest's_Hirshfeld_moment_μB": 1.49, "highest_filled_level": {"over_the_film's_valence_edge_eV": 1.03, "share_on_the_guest": 0.6}, "lowest_empty_level": {"over_the_film's_valence_edge_eV": 2.13, "share_on_the_guest": 0.59}, "atoms_within_3.6_Å_of_the_guest_xyz": "O -0.39 -0.10 -1.90; O 1.10 0.08 1.65; O -0.76 -1.67 0.88; O 1.55 -1.11 -0.72; O -1.43 0.86 1.25; O 0.46 2.09 -0.63; Zr -1.39 1.87 -1.77; Zr 0.66 -2.02 -2.37; Zr -0.07 1.35 2.98; Zr 0.79 -1.94 2.63; Zr -2.55 -0.77 2.07; O -3.06 0.64 -1.32"}}}, "+5": {"mean_from_its_crystal_eV": {"r²SCAN": -0.43, "r²SCAN+rVV10": -0.56, "PBEsol": -0.34}, "mean_from_the_free_atom_eV": {"r²SCAN": -6.05, "r²SCAN+rVV10": -6.55, "PBEsol": -7.46, "HSE06": -6.64, "DD-PBE0": -6.57}, "r²SCAN_lowest_sites": {"cell 1": {"from_its_crystal_eV": 0.22, "charge_correction_in_that_eV": 1.56, "film's_bonds_changed": {"broken": {"Zr–O": 11}, "made": {"Zr–O": 7}}, "neighbours_Å": "O 1.92, O 1.93, O 1.94, O 1.98, O 2.02, O 2.11", "guest's_Bader_charge_e": 2.53, "cell's_moment_μB": 1.0, "guest's_Hirshfeld_moment_μB": 0.77, "highest_filled_level": {"over_the_film's_valence_edge_eV": 0.97, "share_on_the_guest": 0.59}, "lowest_empty_level": {"over_the_film's_valence_edge_eV": 1.96, "share_on_the_guest": 0.54}, "atoms_within_3.6_Å_of_the_guest_xyz": "O -1.49 -0.70 -0.97; O 1.59 0.68 -0.86; O 0.90 -0.42 1.67; O 0.71 -1.69 -0.75; O -1.20 0.90 1.35; O -0.74 1.60 -1.15; O 1.49 2.46 0.84; Zr 2.84 0.75 0.97; O -2.44 -1.44 1.51; Zr 1.86 -1.10 -2.40; Zr -1.65 0.55 -2.82; O 0.41 0.18 -3.30; Zr -3.33 -0.18 0.14; Zr 0.80 3.06 -1.09; Zr -1.50 -0.44 3.09; Zr -0.18 2.72 2.14; Zr -0.89 -2.90 -1.77"}, "cell 2": {"from_its_crystal_eV": -1.15, "charge_correction_in_that_eV": 1.6, "film's_bonds_changed": {"broken": {"Zr–O": 10}, "made": {"Zr–O": 9}}, "neighbours_Å": "O 1.82, O 1.85, O 1.92, O 1.96, O 2.15, O 2.50", "guest's_Bader_charge_e": 2.58, "cell's_moment_μB": 1.0, "guest's_Hirshfeld_moment_μB": 0.73, "highest_filled_level": {"over_the_film's_valence_edge_eV": 0.86, "share_on_the_guest": 0.56}, "lowest_empty_level": {"over_the_film's_valence_edge_eV": 1.86, "share_on_the_guest": 0.56}, "atoms_within_3.6_Å_of_the_guest_xyz": "O -0.67 1.57 -0.65; O -1.66 -0.52 0.65; O 1.39 -1.15 -0.65; O 0.69 0.61 1.73; O -0.92 -0.85 -1.75; O 1.94 1.51 -0.45; O 0.23 -2.10 1.93; Zr -2.86 -0.31 -1.24; Zr 0.65 -0.83 -3.01; Zr 2.26 2.05 1.51; O 0.33 3.19 1.19; Zr 0.59 -0.72 3.34; O 2.19 0.42 -2.68; Zr 3.40 0.01 -0.90; Zr -1.79 2.99 0.62; Zr 1.36 2.36 -2.35"}, "cell 3": {"from_its_crystal_eV": -0.37, "charge_correction_in_that_eV": 1.26, "film's_bonds_changed": {"broken": {"Zr–O": 13}, "made": {"Zr–O": 11}}, "neighbours_Å": "O 1.79, O 1.89, O 1.93, O 1.98, O 2.11, O 2.31", "guest's_Bader_charge_e": 2.56, "cell's_moment_μB": 1.0, "guest's_Hirshfeld_moment_μB": 0.76, "highest_filled_level": {"over_the_film's_valence_edge_eV": 0.73, "share_on_the_guest": 0.57}, "lowest_empty_level": {"over_the_film's_valence_edge_eV": 1.95, "share_on_the_guest": 0.55}}}}, "+6": {"mean_from_its_crystal_eV": {"r²SCAN": 0.46, "r²SCAN+rVV10": 0.35, "PBEsol": 0.3}, "mean_from_the_free_atom_eV": {"r²SCAN": -5.15, "r²SCAN+rVV10": -5.64, "PBEsol": -6.82, "HSE06": -5.73, "DD-PBE0": -5.68}, "r²SCAN_lowest_sites": {"cell 1": {"from_its_crystal_eV": 0.99, "charge_correction_in_that_eV": 2.27, "film's_bonds_changed": {"broken": {"Zr–O": 14}, "made": {"Zr–O": 7}}, "neighbours_Å": "O 1.86, O 1.88, O 1.89, O 1.90, O 1.95, O 2.11", "guest's_Bader_charge_e": 2.82, "cell's_moment_μB": 0, "lowest_empty_level": {"over_the_film's_valence_edge_eV": 1.36, "share_on_the_guest": 0.58}, "atoms_within_3.6_Å_of_the_guest_xyz": "O 1.12 -0.55 1.38; O 1.51 0.69 -0.88; O -1.01 0.77 1.39; O -1.56 -0.66 -0.85; O 0.56 -1.69 -0.79; O -0.78 1.59 -1.14; O 1.44 2.42 0.86; Zr 2.85 0.74 0.97; Zr 1.75 -1.13 -2.44; Zr -1.70 0.52 -2.82; Zr 0.73 3.08 -1.05; O 0.32 0.15 -3.32; O -2.61 -1.47 1.55; Zr -3.48 -0.24 0.14; Zr -1.01 -2.94 -1.66; Zr -0.20 2.81 2.19"}, "cell 2": {"from_its_crystal_eV": -0.22, "charge_correction_in_that_eV": 2.38, "film's_bonds_changed": {"broken": {"Zr–O": 10}, "made": {"Zr–O": 9}}, "neighbours_Å": "O 1.78, O 1.78, O 1.87, O 1.89, O 2.17, O 2.29", "guest's_Bader_charge_e": 2.86, "cell's_moment_μB": 0, "lowest_empty_level": {"over_the_film's_valence_edge_eV": 1.41, "share_on_the_guest": 0.57}, "atoms_within_3.6_Å_of_the_guest_xyz": "O -1.70 -0.26 0.47; O -0.37 1.59 -0.73; O 1.45 -0.86 -0.82; O 0.82 0.84 1.48; O -0.86 -0.71 -1.86; O 0.15 -1.66 1.57; O 2.27 1.94 -0.72; Zr -2.83 -0.09 -1.49; Zr 0.68 -0.45 3.18; Zr 0.66 -0.58 -3.21; Zr 2.39 2.34 1.23; O 0.44 3.43 0.94"}, "cell 3": {"charge_correction_in_that_eV": 2.0, "film's_bonds_changed": {"broken": {"Zr–O": 13}, "made": {"Zr–O": 11}}, "neighbours_Å": "O 1.74, O 1.81, O 1.81, O 1.85, O 2.12", "guest's_Bader_charge_e": 2.81, "cell's_moment_μB": 0, "lowest_empty_level": {"over_the_film's_valence_edge_eV": 1.36, "share_on_the_guest": 0.55}, "atoms_within_3.6_Å_of_the_guest_xyz": "O -1.72 -0.04 0.24; O 0.52 -0.08 1.73; O 0.16 1.75 -0.46; O 1.10 -1.37 -0.56; O -0.57 -0.29 -2.02; O -1.10 -2.35 1.29; Zr -1.97 1.43 -1.61; O 1.94 0.93 -2.36; Zr 0.17 -2.32 -2.29; O 2.78 1.64 0.84; Zr 2.23 2.52 -0.99; O -1.04 2.80 1.96"}}}}, "doubts": ["Some of these results are doubtful; see the notes after them."], "notes_on_the_results": {"doubts": ["At charge 0 in cell 2, the charge may only just stay at the guest, as it didn't in the search's first look, which can have been at another site.", "At charge 0, the cells' sites rank quite differently in PBEsol than in r²SCAN, so the mean there is probably too high, and its levels unsure.", "At charge +1 in cell 2, in r²SCAN, r²SCAN+rVV10, PBEsol, HSE06 and DD-PBE0, an electron lies in the film, away from the guest.", "At charge +2 in cell 2, in r²SCAN, r²SCAN+rVV10, PBEsol, HSE06 and DD-PBE0, an electron lies in the film, away from the guest.", "At charge +6, the cells' sites rank quite differently in HSE06 than in r²SCAN, so the mean there is probably too high, and its levels unsure."]}, "run_times": ["the guest's starting places, by geometry alone, 3 runs: 7 to 8 s each on 4 vCPUs (AMD EPYC).", "relaxations with a learned potential, and not DFT, 42 runs (109 atoms): 4 to 26 s each on one shared H100.", "relaxations at each charge, in r²SCAN at the searches' cutoff, in our DFT code, 3 runs (109 atoms): 1,966 to 12,092 s each on 16 vCPUs (AMD EPYC, Intel Xeon).", "relaxations at each charge, in r²SCAN at the searches' cutoff, in our DFT code, 24 runs (109 atoms): 213 to 11,927 s each on 4 vCPUs (AMD EPYC, AMD EPYC 9755, Intel Xeon).", "relaxations of the film with the guest taken out, in r²SCAN at the searches' cutoff, in our DFT code, 10 runs (108 atoms): 88 to 2,846 s each on 4 vCPUs (AMD EPYC 9755, Intel Xeon).", "single points in r²SCAN, with the search for lower states, in our DFT code, 11 runs (108 atoms): 66 to 545 s each on 8 vCPUs (AMD EPYC, AMD EPYC 9755).", "single points in r²SCAN, then r²SCAN+rVV10, then PBEsol, with the search for lower states, in our DFT code, 24 runs (108 to 109 atoms): 92 to 668 s each on 8 vCPUs (AMD EPYC, AMD EPYC 9755, Intel Xeon).", "single points in HSE06, then DD-PBE0, with the search for lower states, in our DFT code, 3 runs (108 atoms): 14 to 18 s each on one H200.", "single points in HSE06, then DD-PBE0, with the search for lower states, in our DFT code, 21 runs (109 atoms): 16 to 75 s each on one H100.", "the free atom in r²SCAN, in our DFT code (1 atoms): 24 s on 8 vCPUs (AMD EPYC).", "the free atom in r²SCAN+rVV10, in our DFT code (1 atoms): 32 s on 8 vCPUs (AMD EPYC).", "the free atom in PBEsol, in our DFT code (1 atoms): 15 s on 8 vCPUs (AMD EPYC).", "the free atom in HSE06, in our DFT code (1 atoms): 23 s on 8 vCPUs (AMD EPYC).", "the free atom in DD-PBE0, in our DFT code (1 atoms): 45 s on 8 vCPUs (AMD EPYC).", "the guest's own crystal, relaxed in r²SCAN, in our DFT code (1 atoms): 11 s on 8 vCPUs (AMD EPYC).", "the guest's own crystal, relaxed in r²SCAN+rVV10, in our DFT code (1 atoms): 14 s on 8 vCPUs (AMD EPYC).", "the guest's own crystal, relaxed in PBEsol, in our DFT code (1 atoms): 8 s on 8 vCPUs (AMD EPYC)."]}